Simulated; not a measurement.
{"formula": "LiErSe2", "space_group": "R-3m", "property": "Raman spectrum", "method": {"name": "harmonic modes at Γ, from force constants, Born charges and Raman tensors by perturbation theory in r²SCAN, with Placzek's formula for a powder's areas at 532 nm and 300 K, off resonance", "program": "Our DFT code, with our own scripts for the modes, their symmetries and their areas", "known_error": "In our tests on 40 insulators, half of 110 measured Raman lines were met within 1.4%, and nine in ten within 7%; the line of largest area was the one that is measured strongest in 8 of 10 crystals (whose spectra we took from memory), and no efficiency was set against a measured one."}, "notes": ["Strongest means of largest area. Widths aren't calculated, and a narrow line may stand taller.", "Our tests of these vibrations against measurement had no crystal with a partly filled 4f shell in the core.", "The remaining notes are on the crystal's structure and ground state.", "Er is calculated as trivalent, with its 4f electrons held in the core, so their moment and levels are left out. Its PAW file is pslibrary's, regenerated with an added f projector that was set by agreement with VASP.", "The gap in r²SCAN is usually too narrow, but the 4f levels that are left out, above all Pr's and Tb's, can really lie inside a wide gap, and make the real one narrower still."], "caution": "Some of these results are doubtful; see the notes after them.", "structure": {"cell": {"a": 4.019, "c": 19.422}, "sites": [["Li", "3a", 0, 0, 0], ["Er", "3b", 0, 0, 0.5], ["Se", "6c", 0, 0, 0.2498]], "relaxed_in": "r²SCAN", "starting_structure": "a calculated one from the Materials Project"}, "values": {"lines_allowed_by_symmetry": 2, "strongest_line_cm-1": 174, "strongest_line_percent_of_area": 67, "strongest_line_efficiency_1e-9_per_cm_per_sr": 520, "total_efficiency_1e-9_per_cm_per_sr": 770, "lines": [{"frequency_cm-1": 132, "symmetry": "Eg", "area_percent_of_strongest": 50, "kinetic_energy_and_motion": "Se 100%"}, {"frequency_cm-1": 174, "symmetry": "A1g", "area_percent_of_strongest": 100, "kinetic_energy_and_motion": "Se 100%"}], "optical_modes_by_where_symmetry_allows_them": {"Raman": "A1g + Eg", "infrared": "2A2u + 2Eu"}, "mean_electronic_permittivity": 6.03}, "ground_state": {"method": "r²SCAN", "program": "our DFT code", "energy_above_hull_meV_per_atom": 0, "magnetic_order_without_4f_moments": "none"}, "notes_on_the_results": {"notes": ["In the vibration at 174 cm⁻¹, with the largest move of an atom taken as 0.1 Å, the first-order changes of length include +0.06 Å for Er–Se (2.83 Å long).", "The Raman tensors hadn't quite settled with the k-points and the real-space grids. Our DFT code bounds their error by 20% of the largest entry, and a strength goes as their square.", "A separate calculation of its harmonic spectrum, by frozen waves, found no imaginary mode at its own wavevectors.", "The remaining notes are on the crystal's structure and ground state.", "Learned potentials relaxed some other structures of this formula and put them higher, and DFT didn't calculate them, so one may still be lower."]}, "run_times": {"this_property": ["Our DFT code, r²SCAN DFPT Γ-point phonons, permittivity and Born charges with their ground state (4 atoms, 108 k-points, 864-point k-mesh for the field's response in a reduced basis, 1,176-point k-mesh for the sum of the electric susceptibility): 4.2 min on 4 vCPUs (AMD EPYC).", "Our DFT code, r²SCAN DFPT Raman tensors and χ⁽²⁾ with their ground state, 2 runs (4 atoms, 10×10×10 non-uniform k-mesh for the field's response in a reduced basis): 2.9 min (4×4×4 k-mesh) and 4.2 min (6×6×6 k-mesh) on 16 vCPUs (Intel Xeon).", "Together these used 2.2 vCPU-hours."]}}